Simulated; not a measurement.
{"formula": "Am7O12", "space_group": "R-3", "property": "band gap", "method": {"name": "HSE06, without phonons or spin–orbit coupling", "program": "dft"}, "notes": ["HSE06 exaggerates a metal's splitting of the spins, and can make a half-metal of one that really has no such gap, or no moments.", "The calculation keeps the crystal's symmetry, so it could miss a gap that needs orbitals or charges to order, or atoms to pair.", "The remaining notes are on the crystal's structure and ground state.", "Nearly all the compounds of Am from which the hull is built are copies of like elements' compounds, so a missing competing phase is likelier than usual.", "A partly filled 5f shell has several states in r²SCAN, and a calculation can end in one that is up to 0.1 eV per atom above the lowest, with another gap and another ranking of the magnetic orders. In our tests against measurement, r²SCAN bound trivalent americium too weakly, by about 0.8 eV for each Am atom, and tetravalent by 0.4. So it can make americium divalent where it really isn't.", "r²SCAN can give a metal moments that are too large, or that the real one lacks, and can choose the wrong order."], "caution": "Some of these results are doubtful; see the notes after them.", "values": {"band_gap_eV": 0.0, "gap_of_one_spin_eV": 5.52}, "structure": {"cell": {"a": 10.171, "c": 9.513}, "sites": [["Am", "3a", 0, 0, 0], ["Am", "18f", 0.0472, 0.2562, 0.6544], ["O", "18f", 0.0326, 0.2234, 0.3993], ["O", "18f", 0.0416, 0.2119, 0.8933]], "relaxed_in": "r²SCAN", "starting_structure": "a guess, made by putting other elements into another crystal's structure, with its cell estimated from like compounds, by learned potentials and a fit to DFT's volumes"}, "ground_state": {"method": "r²SCAN", "program": "dft", "energy_above_hull_meV_per_atom": 0, "band_gap_eV": 0.0, "band_gap_with_spin_orbit_eV": 0.0, "magnetic_order": "ferromagnetic"}, "notes_on_the_results": {"notes": ["It is a half-metal in HSE06: the minority spin has a gap of 5.52 eV, with the Fermi level about 2.6 eV above the gap's lower edge.", "HSE06's state is the lower of two that were found with the d or f orbitals filled differently, by 12 meV per atom.", "In r²SCAN it is a half-metal too.", "The remaining notes are on the crystal's structure and ground state.", "The ground state's moments on americium are the spins alone, without the orbital moments that spin–orbit coupling brings. The real moments on americium, and their order, may be quite different, or they may vanish.", "r²SCAN puts the filled 5f levels of americium too high and the empty ones too low, which can close a gap, and then makes its magnetic order unreliable. Such salts are usually insulators, so the real crystal may well have a gap.", "Spin–orbit coupling takes the ground state's density of states at the Fermi level from 0.39 to 0.55 per eV per atom. So large a change may come from a sharp peak, and is then unreliable."], "on_the_method": {"known_error": "In our tests HSE06 and r²SCAN disagreed on which magnets are half-metals, as on Co₂MnSi and Co₂FeSi, and we have no test of one spin's gap against measurement."}}, "run_times": {"this_property": ["HSE06 single point with band energies (19 atoms, 4×4×4 k-mesh, bands at 12 k-points, spin-polarised): 15 min on 16 vCPUs (Intel Xeon).", "HSE06 single point with band energies, 3 runs (19 atoms, 4×4×4 k-mesh, bands at 12 k-points, spin-polarised): 22 to 31 min each on 32 vCPUs (Intel Xeon), summing to 76 min.", "PBEsol+U single point, 5 runs (19 atoms, 3×3×3 k-mesh, spin-polarised): 34 s to 14 min each on 4 vCPUs (Intel Xeon), summing to 19 min.", "PBEsol+U search for the lowest filling of the orbitals (19 atoms, 3×3×3 k-mesh, spin-polarised, light settings): 23 min on 4 vCPUs (Intel Xeon).", "Together these used 48 vCPU-hours."]}}